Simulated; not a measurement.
{"formula": "FeSO3", "space_group": "R-3", "property": "electronic permittivity and Born charges", "method": {"name": "HSE06 perturbation theory, with the ions held, on the structure from r²SCAN+U (U = 2.5 eV on Fe), in its magnetic order", "program": "dft", "known_error": "In our tests of HSE06 on 15 magnetic insulators, beside four in which it gave no value or didn't finish, the electronic permittivity was typically 6% from the measured one, and no crystal's mean error was much over 10%, except in two compounds of Eu, whose values were 20 and 51% too high."}, "notes": ["The indices and the reflectance, at normal incidence, hold well below the gap and above the vibrations, and the polarisability is by Clausius and Mossotti's relation. A single permittivity is a mean over directions, and the single index and the reflectance follow from the mean electronic permittivity. The principal indices are listed lowest first, and the birefringence is their spread.", "Tensors have x along a and y in the plane of a and b, and a Born tensor is that of the atom at its site's listed position, with a row for each direction of the field. An element's sites are numbered in the structure's order.", "The structure's stability wasn't tested in HSE06.", "The remaining notes are on the crystal's structure and ground state.", "In our tests on oxides, the gap in r²SCAN with a U missed measured ones by 0.5 eV on average, and was about as often too wide as too narrow.", "r²SCAN+U can choose the wrong magnetic order, or give one to a crystal that really has none."], "caution": "The crystal's structure or ground state is in some doubt; see the notes after the results.", "values": {"electronic_permittivity": 3.28, "refractive_index": 1.81, "principal_refractive_indices": [1.807, 1.807, 1.817], "birefringence": 0.011, "reflectance_below_the_gap": 0.083, "electronic_polarisability_Å3_per_formula_unit": 6.34, "electronic_permittivity_tensor": [[3.26, 0, 0], [0, 3.26, 0], [0, 0, 3.3]], "born_charges_e": [{"site": "Fe", "mean": 2.5, "tensor": [[2.55, -0.09, -0.08], [-0.04, 2.4, -0.08], [-0.08, 0.09, 2.54]]}, {"site": "S", "mean": 2.72, "tensor": [[3.46, 0.11, -0.17], [0.06, 2.06, -0.7], [-0.04, -0.87, 2.65]]}, {"site": "O1", "mean": -1.69, "tensor": [[-1.85, 1.07, -0.43], [0.65, -1.86, 0.14], [-0.81, 0.79, -1.36]]}, {"site": "O2", "mean": -1.76, "tensor": [[-1.52, -0.34, 0.68], [-0.54, -1.08, 0.62], [0.66, -0.05, -2.67]]}, {"site": "O3", "mean": -1.78, "tensor": [[-1.03, -0.42, 0.3], [0.2, -3.14, 0.36], [0.26, -0.18, -1.16]]}]}, "structure": {"cell": {"a": 12.799, "c": 7.811}, "sites": [["Fe", "18f", 0.0481, 0.2729, 0.0869], ["S", "18f", 0.0122, 0.1696, 0.6943], ["O", "18f", 0.017, 0.7328, 0.3674], ["O", "18f", 0.0377, 0.856, 0.1201], ["O", "18f", 0.0903, 0.8507, 0.7222]], "relaxed_in": "r²SCAN+U (U = 2.5 eV on Fe)", "starting_structure": "a measured one from the Crystallography Open Database"}, "ground_state": {"method": "r²SCAN+U", "program": "dft", "energy_above_hull_meV_per_atom": 83, "magnetic_order": "antiferromagnetic"}, "notes_on_the_results": {"notes": ["The remaining notes are on the crystal's structure and ground state.", "One compound that might be among its lowest competing phases, Fe₇S₈ (from the Materials Project, space group P3_121, with 45 atoms in its primitive cell), went uncalculated, so the energy above the hull may be too low."]}, "run_times": {"this_property": ["HSE06 single point (30 atoms, 2×2×2 k-mesh, spin-polarised): 3.0 min on 16 vCPUs (AMD EPYC).", "HSE06 DFPT permittivity and Born charges with their ground state (30 atoms, 2×2×2 k-mesh, spin-polarised): 23 min on 32 vCPUs (AMD EPYC).", "Together these used 13 vCPU-hours."]}}